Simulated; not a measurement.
{"formula": "BeSiAsP", "space_group": "Cc", "property": "band gap under pressure", "method": {"name": "r²SCAN, from cells of slightly less and more volume with the shape and atoms relaxed, at 0 K", "program": "dft", "known_error": "In our tests of r²SCAN on nine mostly stiff crystals without moments, the gap's dE/d ln V was on average 1.0 eV from the measured one and its dE/dP 7 meV per GPa, though a soft crystal's error per GPa can be many times that."}, "notes": ["The remaining notes are on the crystal's structure and ground state.", "The gap in r²SCAN is typically 20 to 30% too narrow, by our tests."], "structure": {"cell": {"a": 7.389, "b": 7.39, "c": 6.372, "beta": 125.22}, "sites": [["Be", "4a", 0, 0.133, 0], ["Si", "4a", 0.0134, 0.3807, 0.4999], ["As", "4a", 0.124, 0.1164, 0.7501], ["P", "4a", 0.1392, 0.3685, 0.2499]], "relaxed_in": "r²SCAN", "starting_structure": "a calculated one from the Open Quantum Materials Database"}, "values": {"gap_slope_with_pressure_meV_per_GPa": -23.4, "gap_slope_with_log_volume_eV": 2.15, "least_direct_gap_slope_with_log_volume_eV": 2.15, "hydrostatic_bulk_modulus_GPa": 91.7}, "ground_state": {"method": "r²SCAN", "program": "dft", "energy_above_hull_meV_per_atom": 4, "band_gap_eV": 1.35, "magnetic_order": "none"}, "notes_on_the_results": {"notes": ["With 2% less and more volume (steps of 0.02 in ln V), and the shape and atoms relaxed, the pressure changes by +1.91 and −1.76 GPa, which is a bulk modulus of 91.7 GPa. Each 1% of volume changes a by 0.34%, b by 0.34% and c by 0.32%, and the angles too.", "The r²SCAN gap changes by −44 meV when squeezed and by +42 meV when stretched, so dE/d ln V is 2.15 eV and dE/dP is −23.4 meV per GPa.", "The gap stays direct, so the least direct gap has nearly the same slope."]}, "run_times": {"this_property": ["r²SCAN relaxation in a fixed cell, 7 runs (8 atoms, 245 k-points): from 8 s (3 steps) to 28 s (4 steps) on 16 vCPUs (AMD EPYC), summing to 91 s.", "r²SCAN single point with band energies, 3 runs (8 atoms, 75 k-points, bands at 44 k-points): 13 to 14 s each on 4 vCPUs (AMD EPYC), summing to 40 s.", "Together these used 27 vCPU-minutes."]}}